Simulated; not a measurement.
{"formula": "Tl2Np2O7", "space_group": "C2/m", "property": "relaxed structure and formation energy", "method": {"name": "r²SCAN+U (U = 1 eV on Np)", "program": "dft", "known_error": "On 18 oxides and halides of Np and Pu in our tests, each left out of the fit of its elements' energies, it missed measured formation enthalpies by 0.04 eV per atom on average, but, partly against estimated enthalpies, it put some halides 0.05 to 0.27 too low."}, "notes": ["A learned potential took the relaxation's first steps, and DFT finished it. No distortion of lower symmetry was looked for, except any that an order of spins or orbitals brings, so the crystal may be unstable against one.", "The values with spin–orbit coupling rest on a further run, with no atom moved and the spins started along c. All the others leave it out.", "The hull is built from a list of measured and predicted phases of these elements, in the same method. Most of those were relaxed by a learned potential and then loosely by DFT, which in a few left the potential's cell as it was.", "The energies of the metals with a U, and of O₂, F₂ and Cl₂, each have a shift that is fitted to measured formation enthalpies.", "A label such as O1 counts that element's sites, in the structure's order.", "The formation energy is relative to hcp Tl, Np's fitted energy and O₂'s fitted energy.", "The moments on neptunium are the spins alone, without the orbital moment, which opposes the spin and is usually as large or larger. The real moments on neptunium, and their order, may be quite different, or they may vanish.", "Neptunium has no stable isotope, so this crystal is radioactive.", "The formation energy isn't corrected for spin–orbit coupling.", "In our tests on NpO₂ and PuO₂, the gap in r²SCAN+U was 0.9 to 1.4 eV too narrow (against the measured gaps in McCleskey et al., J. Appl. Phys. 113, 013515, 2013).", "With spin–orbit coupling a gap in r²SCAN+U is usually too narrow, so it needn't be nearer the real one than the gap without.", "r²SCAN+U can choose the wrong magnetic order, or give one to a crystal that really has none."], "caution": "Some of these results are doubtful; see the notes after them.", "values": {"formation_energy_eV_per_atom": -2.378, "energy_above_hull_meV_per_atom": 28, "band_gap_eV": 1.53, "gap_is_direct": true, "least_direct_gap_eV": 1.53, "density_g_per_cm3": 8.48, "volume_Å3_per_atom": 17.71, "magnetic_order": "antiferromagnetic", "kind_of_order_is_decided_in_this_method": true, "net_moment_μB_per_formula_unit": 0.0, "band_gap_with_spin_orbit_eV": 1.06, "dimensions_of_bonding": 3, "is_polar": false, "nearest_neighbours_Å": {"Np–O": 1.82, "Tl–O": 2.61}, "neighbours": {"Tl": "5 O (1 at 2.61, 2 at 2.86 and 2 at 2.90 Å)", "Np": "6 O (2 at 1.82 to 1.85 and 4 at 2.12 to 2.26 Å, the nearest two 179° apart) [NpO₆ octahedron, uneven bonds, angles 75 to 105°]", "O1": "2 Np at 2.12 Å (180° apart)", "O2": "1 Np at 1.82 Å and 2 Tl at 2.86 Å", "O3": "1 Np at 1.85 Å and 3 Tl (1 at 2.61 and 2 at 2.90 Å)", "O4": "3 Np at 2.26 Å"}, "shortest_distances_of_other_pairs_Å": {"Tl–Tl": 3.5, "Np–Np": 3.58, "Tl–Np": 3.93}, "lowest_mixture_of_other_formulas": [{"formula": "NpO2", "space_group": "Fm-3m", "share_of_atoms": 0.545, "formation_energy_eV_per_atom": -3.662, "structure_is_from": "the Materials Project"}, {"formula": "Tl2O3", "space_group": "Ia-3", "share_of_atoms": 0.455, "formation_energy_eV_per_atom": -0.872, "structure_is_from": "the Materials Project"}], "energy_above_that_mixture_meV_per_atom": 16}, "structure": {"cell": {"a": 14.175, "b": 4.359, "c": 6.78, "beta": 111.61}, "sites": [["Tl", "4i", 0.3891, 0, 0.5568], ["Np", "4i", 0.1492, 0, 0.9964], ["O", "2a", 0, 0, 0], ["O", "4i", 0.1006, 0, 0.7071], ["O", "4i", 0.2008, 0, 0.2903], ["O", "4i", 0.3097, 0, 0.0039]], "relaxed_in": "r²SCAN+U (U = 1 eV on Np)", "before_relaxation": {"source": "a calculated one, made by putting other elements into a structure from the Materials Project or the Crystallography Open Database and relaxing it with the learned potential PET-OMat", "space_group": "C2/m", "cell": {"a": 14.213, "b": 4.337, "c": 7.049, "beta": 110.45}, "sites": [["Tl", "4i", 0.3841, 0, 0.5425], ["Np", "4i", 0.1487, 0, 0.9964], ["O", "2a", 0, 0, 0], ["O", "4i", 0.1014, 0, 0.7146], ["O", "4i", 0.1975, 0, 0.2821], ["O", "4i", 0.3093, 0, 0.0032]]}}, "notes_on_the_results": {"notes": ["Through its 5 O, Tl shares edges with 4 Tl, and corners with 5 Np. Through its 6 O, Np shares edges with 2 Np, and corners with 5 Tl and 3 Np (Np–O–Np 150 to 180°).", "The crystal lies 28 meV per atom above another structure of this formula, one built by analogy with a form of K₂Np₂O₇, in space group Imma. That structure has a formation energy of −2.406 eV per atom and 17.2 Å³ per atom, and is listed with 22 atoms in its primitive cell. On its own mesh of k-points, that structure's gap is 2.0 eV in r²SCAN+U (a full calculation may find another magnetic order, and a gap that differs by about 1 eV).", "Occupations of the f shells' natural orbitals, out of 1 for each spin, with U = 1 eV on Np: Np, majority 1.00, 0.57, 0.28, 0.24, 0.15, 0.13, 0.08 and minority 0.51, 0.22, 0.21, 0.13, 0.10, 0.08, 0.01. These 5f orbitals are found without spin–orbit coupling, which would mix them, so the real states are combinations of them.", "The electrons with a U may settle in several states, and this is the lowest that a search found in this cell.", "The band gap is direct, at Γ."]}, "run_times": {"relaxation_and_ground_state": ["r²SCAN+U single point, 13 runs: from 16 s (11 atoms, 48 k-points, light settings) to 64 s (11 atoms, 72 k-points, spin-polarised, light settings) on 4 vCPUs, summing to 7.0 min.", "r²SCAN+U single point, 9 runs (spin-polarised): from 12 s (22 atoms, 32 k-points, light settings) to 24 s (22 atoms, 36 k-points, light settings) on 16 vCPUs, summing to 3.0 min.", "r²SCAN+U search for the lowest filling of the orbitals, 2 runs (11 atoms, 16 k-points, spin-polarised, light settings): 25 to 33 s each on 4 vCPUs (Intel Xeon).", "r²SCAN+U relaxation, 3 runs (11 atoms, spin-polarised): from 72 s (225 k-points, 2 steps) to 2.6 min (225 k-points, 4 steps) on 16 vCPUs (Intel Xeon), summing to 6.4 min.", "r²SCAN+U single point with band energies, 2 runs (11 atoms, 225 k-points, spin-polarised): 75 s (bands at 110 k-points) and 1.7 min (bands at 32 k-points) on 16 vCPUs (Intel Xeon).", "r²SCAN+U single point with band energies (11 atoms, 36 k-points, bands at 13 k-points, spin-polarised): 47 s on 4 vCPUs (AMD EPYC).", "r²SCAN+U+SOC single point with band energies, 2 runs (11 atoms, 36 k-points): 53 s (bands at 13 k-points) and 3.4 min (with a search for the band edges over many further k-points) on 16 vCPUs (AMD EPYC).", "Together these used 5.0 vCPU-hours."]}}